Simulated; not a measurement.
{"formula": "Ba3SrNb2O9", "space_group": "P-3m1", "property": "pair of antisites", "of": {"defect": "two of Ba, Nb and Sr on each other's sites", "charge": 0}, "method": {"name": "r²SCAN supercell, relaxed in a fixed cell", "program": "dft", "known_error": "It wasn't checked against measurement; in our tests larger cells changed it by up to 0.52 eV, and may change it by more where the two atoms aren't neighbours or leave their sites."}, "notes": ["Only the neutral defect was calculated, though in a crystal with a gap a charged one may cost less.", "An element's sites are numbered in the order in which the structure lists them.", "The remaining notes are on the crystal's structure and ground state.", "A real form can lie above another if it is made at high pressure or temperature. DFT can also misrank two forms, as r²SCAN puts rutile above anatase, and hcp Co above bcc.", "In a wide-gap oxide of Ti, V, Nb, Ta, Mo or W, the gap in r²SCAN is typically 0 to 15% below the measured edge of absorption, by our tests."], "structure": {"cell": {"a": 5.958, "c": 7.643}, "sites": [["Ba", "1a", 0, 0, 0], ["Ba", "2d", "1/3", "2/3", 0.2972], ["Sr", "1b", 0, 0, 0.5], ["Nb", "2d", "1/3", "2/3", 0.8322], ["O", "3e", 0.5, 0, 0], ["O", "6i", 0.1771, 0.8229, 0.7023]], "relaxed_in": "r²SCAN", "starting_structure": "a calculated one from the Materials Project"}, "values": {"energy_to_exchange_two_nearby_atoms_eV": null}, "ground_state": {"method": "r²SCAN", "program": "dft", "energy_above_hull_meV_per_atom": 8, "magnetic_order": "none"}, "notes_on_the_results": {"notes": ["Its energy isn't settled. The crystal itself has a lower form, into which the defect lets it relax. With both atoms back on their own sites, the supercell of 90 atoms relaxes to 6 meV per atom under the crystal, or 0.57 eV in all. There O has moved furthest, by 0.47 Å, and to within 0.1 Å the space group is C2/m. In a supercell of 90 atoms that repeats every 10.3 Å, the calculation gave 1.29 eV for the exchange of Ba2–Sr (3.77 Å). The swap is set against the supercell relaxed without it, which lies 0.57 eV under the undistorted crystal. A lone swap's energy in this crystal may be very different, so nothing here counts as a value. A learned potential (PET-OMat) finds the crystal itself ready to distort, as DFT does, so DFT started from the undistorted crystal. Other minima weren't looked for, and one may be lower.", "The remaining notes are on the crystal's structure and ground state.", "The crystal lies 8 meV per atom above another structure of this formula, a measured one (COD 2020161) in space group P6_3/m."]}, "run_times": {"this_property": ["The learned potential PET-OMat, relaxations of a supercell with an antisite pair (90 atoms, 6 defect positions): 82 s on 16 vCPUs (AMD EPYC).", "r²SCAN relaxation in a fixed cell, 7 runs (90 atoms, 2×2×2 k-mesh): from 49 s (10 steps) to 3.2 min (26 steps) on 16 vCPUs (AMD EPYC), summing to 14 min.", "r²SCAN single point, 14 runs (90 atoms): from 26 s to 61 s (both of those: 2×2×2 k-mesh, spin-polarised) on 16 vCPUs (AMD EPYC), summing to 11 min.", "r²SCAN single point, 2 runs (15 atoms): 8 s (48 k-points) and 11 s (108 k-points) on 4 vCPUs (AMD EPYC).", "Together these used 7.1 vCPU-hours.", "Its runs, timed or not, include those on the perfect crystal."]}}